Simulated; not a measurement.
{"formula": "TcAlGe", "space_group": "I4mm", "property": "spin–orbit splittings at the band edges", "method": {"name": "r²SCAN with spin–orbit coupling", "program": "dft", "known_error": "In our tests on 11 semiconductors with no atom heavier than tellurium, r²SCAN's split-off energies were typically 5% under the measured ones (in Carrier and Wei, arXiv:cond-mat/0403409), while its gaps are usually too narrow, and its spin splittings have had only one test against measurement (Sakano et al., arXiv:1205.3005)."}, "notes": ["The bands, and so the gap, were made self-consistent with spin–orbit coupling, with no atom moved.", "Coordinates of k are in the reciprocal axes of the conventional cell.", "The remaining notes are on the crystal's structure and ground state.", "In an intermetallic compound, boride, carbide or silicide of a transition metal, the gap in r²SCAN can be too wide as well as too narrow."], "caution": "Some of these results are doubtful; see the notes after them.", "values": {"r²SCAN_gap_without_the_coupling_eV": 0.47, "r²SCAN_gap_with_the_coupling_eV": 0.44, "valence_top_at": "zone-boundary point k = (0, 0, 1)", "conduction_bottom_at": "near k = (0.21, 0, 1)", "valence_spin_splitting_meV": 0, "valence_spin_splitting_coefficient_α_eV_Å": 0.19, "conduction_spin_splitting_meV": 70}, "structure": {"cell": {"a": 3.22, "c": 8.164}, "sites": [["Tc", "2a", 0, 0, 0], ["Al", "2a", 0, 0, 0.3323], ["Ge", "2a", 0, 0, 0.657]], "relaxed_in": "r²SCAN", "starting_structure": "a calculated one, made by putting other elements into a structure from the Materials Project or the Crystallography Open Database and relaxing it with the learned potential PET-OMat"}, "ground_state": {"method": "r²SCAN", "program": "dft", "energy_above_hull_meV_per_atom": 0, "magnetic_order": "none"}, "notes_on_the_results": {"notes": ["r²SCAN's gap with the coupling, 0.44 eV, is well under HSE06's with spin–orbit coupling, 0.96, which can make the spin splittings many times too large.", "Without the coupling, neither edge is a threefold level that lies clear of the other bands, so no split-off energy is given.", "Spins at the valence edge: the band's two branches lie within 1 meV of each other. Near the zone-boundary point k = (0, 0, 1) they part by 2αk, with a linear coefficient α of 0.19 eV Å across [0 0 1] and next to nothing along it. The spins circle round the point at right angles to k, in Rashba's pattern. Their component along any one axis makes up at most 50% of their squared length, with each direction of k weighted by its splitting squared. Rashba's pattern makes up 100% of the spins' squared length, with the same weights.", "Spins at the conduction edge: the band's two branches lie 70 meV apart. The edge is a valley away from the k-points at which time reversal makes them meet, so it has no linear coefficient."]}, "run_times": {"this_property": ["r²SCAN+SOC single point with band energies (3 atoms, 400 k-points, with a search for the band edges over many further k-points): 7 s on 4 vCPUs (AMD EPYC)."]}}